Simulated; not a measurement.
{"formula": "SrCa3Te4", "space_group": "Cmmm", "property": "band gap", "method": {"name": "HSE06, without phonons or spin–orbit coupling, but for the values that name the coupling", "program": "dft", "known_error": "In our tests on 150 semiconductors to which it gave 1 to 4 eV, HSE06 missed the measured gap by 0.3 eV on average, and was up to about 1 eV too narrow in ionic ones."}, "notes": ["The change that spin–orbit coupling makes to the gap is from HSE06 made self-consistent with it.", "In our tests on 16 gaps under 4 eV, HSE06 with the coupling was 0.2 eV narrower than measured on average, and it can be 1 eV narrower in an ionic crystal.", "Coordinates of k are in the reciprocal axes of the conventional cell."], "values": {"band_gap_eV": 2.31, "gap_type": "direct", "valence_top_at": "Γ", "conduction_bottom_at": "Γ", "least_direct_gap_eV": 2.31, "band_gap_with_spin_orbit_eV": 2.01, "least_direct_gap_with_spin_orbit_eV": 2.01}, "structure": {"cell": {"a": 9.095, "b": 12.858, "c": 4.545}, "sites": [["Sr", "2a", 0, 0, 0], ["Ca", "2b", 0.5, 0, 0], ["Ca", "4f", 0.25, 0.25, 0.5], ["Te", "4h", 0.2586, 0, 0.5], ["Te", "4i", 0, 0.2543, 0]], "relaxed_in": "r²SCAN+rVV10", "starting_structure": "a calculated one from the Alexandria database"}, "ground_state": {"method": "r²SCAN+rVV10", "program": "dft", "energy_above_hull_meV_per_atom": 9, "band_gap_eV": 1.92, "band_gap_with_spin_orbit_eV": 1.65, "magnetic_order": "none"}, "notes_on_the_results": {"notes": ["The conduction bands are as low at the zone-boundary point k = (0, 1, 0.5), to within 0.01 eV."]}, "run_times": {"this_property": ["HSE06 single point with band energies (8 atoms, 45 k-points, bands at 1 k-point): 33 s on 16 vCPUs (AMD EPYC).", "HSE06 single point (8 atoms, 16 k-points): 9 s on 16 vCPUs (AMD EPYC).", "HSE06+SOC single point (8 atoms, 16 k-points): 45 s on 16 vCPUs (AMD EPYC).", "Together these used 23 vCPU-minutes."]}}